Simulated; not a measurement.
{"formula": "Sc3Co2Al", "space_group": "P4/mmm", "property": "magnetic ground state among collinear orders", "method": {"name": "r²SCAN", "program": "dft", "known_error": "On metals of V to Ni other than oxides and halides in our tests, it told rightly whether a magnet has a net moment or is an antiferromagnet in 82 of 96, made strong magnets' net moments 14% too large on average, and gave moments to 13 of 22 that have no magnetic order. Its competing phases and elements may have used any of our builds. Put on one zero, their energies agreed within 0.13 meV per atom in nine of ten, but about one magnetic run in fifty ended in another state."}, "notes": ["The moments are spins alone, and a site's is that within a sphere whose radius is about 0.4 of its atom's shortest bond.", "A label such as Sc1 counts that element's sites, in the structure's order.", "Plain r²SCAN's moments in the antiferromagnetic metals that we tested were about right where the measured ones are large, but 1 to 2 μB too high where those are about 2 μB or less. Plain r²SCAN also gives moments, small or large, to many metals that have no magnetic order."], "caution": "Some of these results are doubtful; see the notes after them.", "values": {"magnetic_order": "antiferromagnetic", "kind_of_order_is_decided_in_this_method": true, "net_moment_μB_per_formula_unit": 0.0, "site_moments_μB": {"Sc1": [0.33, -0.33], "Sc2": [0.17, -0.17], "Co": [1.33, -1.33]}, "list_of_orders": [{"order": "the ground state's order (spins opposed in none of the Co–Co pairs at 3.20 Å, none at 3.27 Å and all at 6.70 Å)", "energy_meV_per_magnetic_atom": -5.3}, {"order": "parallel spins", "energy_meV_per_magnetic_atom": 0}, {"order": "spins opposed in none of the Co–Co pairs at 3.20 Å, all at 3.27 Å and all at 6.70 Å", "energy_meV_per_magnetic_atom": 47}, {"order": "spins opposed in none of the Co–Co pairs at 3.20 Å, all at 3.27 Å and none at 6.70 Å", "energy_meV_per_magnetic_atom": 49}, {"order": "spins opposed in all of the Co–Co pairs at 3.20 Å, none at 3.27 Å and all at 6.70 Å", "energy_meV_per_magnetic_atom": 148}]}, "structure": {"cell": {"a": 3.215, "c": 9.835}, "sites": [["Sc", "1a", 0, 0, 0], ["Sc", "2g", 0, 0, 0.3105], ["Co", "2h", 0.5, 0.5, 0.1642], ["Al", "1d", 0.5, 0.5, 0.5]], "relaxed_in": "r²SCAN", "starting_structure": "a calculated one from the Alexandria database"}, "ground_state": {"method": "r²SCAN", "program": "dft", "energy_above_hull_meV_per_atom": 0}, "notes_on_the_results": {"notes": ["By their coarse meshes of k-points, the list's energies can be several meV off.", "Spins are parallel out to 6.43 Å, and opposed in all of the Co–Co pairs at 6.61 Å and in none at 7.19 Å. The spins form (001) layers 3.2 to 6.6 Å apart, two up and two down.", "This is the lowest state found from 15 collinear starts. The list's distances and energies, per Co, are from rougher runs with fewer k-points, on the structure relaxed from parallel spins. With the two compared states relaxed and with the full k-points, this state lies 10.1 meV per Co below parallel spins. The list leaves out further states, from +63 up."]}}